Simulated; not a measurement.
{"formula": "Mg2Sn", "space_group": "Fm-3m", "property": "vacancy", "of": {"defect": "Mg vacancy", "charge": 0}, "method": {"name": "r²SCAN supercell, relaxed in a fixed cell", "program": "dft", "known_error": "In 25 pure metals the vacancy's energy was 0.3 eV from the measured one on average and up to 1.1 eV off, and five vacancies other than O's in compounds with a gap were 0.2 to 1.1 eV too low; no alloy or metallic compound was checked, and of magnetic compounds only two oxides, whose O vacancies were 0.3 and 0.9 eV too high."}, "notes": ["It is in a supercell of 60 atoms that repeats every 12.6 Å.", "In the compound the chemical potential of Mg is at most its element's, and wherever it is lower, the vacancy costs less by as much.", "This functional tends to spread holes that may really be localised, with a distortion and a deep level, and no starting structure was made to localise a single one.", "Only the neutral defect was calculated, though in a crystal with a gap a charged one may cost less.", "The values leave out spin–orbit coupling.", "The remaining notes are on the crystal's structure and ground state.", "With spin–orbit coupling a gap in r²SCAN is usually too narrow, so it needn't be nearer the real one than the gap without."], "caution": "Some of these results are doubtful; see the notes after them.", "values": {"formation_energy_with_its_atom_put_in_its_element_eV": 1.01, "the_same_with_no_atom_moved_eV": 1.27, "element_as": "hcp Mg (space group P6_3/mmc)", "change_of_net_moment_muB": 0.0}, "structure": {"cell": {"a": 6.76}, "sites": [["Mg", "8c", 0.25, 0.25, 0.25], ["Sn", "4a", 0, 0, 0]], "relaxed_in": "r²SCAN", "starting_structure": "a measured one from the Crystallography Open Database"}, "ground_state": {"method": "r²SCAN", "program": "dft", "energy_above_hull_meV_per_atom": 0, "magnetic_order": "none"}, "notes_on_the_results": {"notes": ["Relaxing moves the nearest atoms: 4 Sn by 0.05 Å outwards; 6 Mg by 0.14 Å inwards on average.", "The crystal's gap in r²SCAN is 0.20 eV, and the vacancy leaves 2.0 holes in the valence band or near it. Electrons or holes crowd the band of so small a cell, and an estimate of that, 0.38 eV, has been taken off the energy. Even so, the vacancy's energy can lie 0.5 eV from a lone one's.", "A learned potential (PET-OMat) gave DFT its first guess, and found no other low minimum by pushing the atoms around this vacancy.", "The remaining notes are on the crystal's structure and ground state.", "In r²SCAN, a gap as narrow as this crystal's is often half the real one, or less."]}, "run_times": {"this_property": ["The learned potential PET-OMat, relaxations of a supercell with a vacancy (59 atoms, 1 defect position): 39 s on 16 vCPUs (AMD EPYC).", "r²SCAN relaxation in a fixed cell, 2 runs (2×2×2 k-mesh, 4 steps): 18 s (60 atoms) and 20 s (59 atoms) on 16 vCPUs (AMD EPYC).", "r²SCAN single point, 4 runs (59 atoms): from 14 s (2×2×2 k-mesh) to 34 s (3×3×3 k-mesh) on 16 vCPUs (AMD EPYC), summing to 97 s.", "r²SCAN single point, 2 runs (3 atoms): 5 s (160 k-points) and 7 s (540 k-points) on 4 vCPUs (AMD EPYC).", "Together these used 47 vCPU-minutes.", "Its runs, timed or not, include those on the perfect crystal, but not any shared ones behind its element's energy."]}}